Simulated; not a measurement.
{"formula": "Hf3SnB", "space_group": "Cmcm", "property": "Mössbauer parameters", "of": {"nucleus": "119Sn"}, "method": {"name": "r²SCAN", "program": "dft", "known_error": "In our tests its isomer shifts missed 27 measured ones by 0.12 mm/s on average, and its splittings were typically a quarter off, and too large for tin(II)."}, "notes": ["The parameters are for atoms at rest. Velocities are for the γ ray of 23.87 keV. The splitting has the sign of eQVzz, for the excited level's tabulated quadrupole moment Q of −132 mb (Stone, IAEA, INDC(NDS)-0833, 2021).", "The isomer shift is against CaSnO₃ or SnO₂, from the density at the nucleus by a straight line that is fitted to the measured shifts of 27 sites. How well it ranks similar crystals hasn't been tested.", "Spin–orbit coupling is left out, which can move the gradients at and beside Hf and Sn. In our tests it moved some heavy elements' by next to nothing, and Bi's in Bi₂Se₃ by over half."], "values": {"sites": {"Sn": {"isomer_shift_mm_per_s": 1.72, "quadrupole_splitting_mm_per_s": -1.38, "Vzz_1e21_V_per_m2": 15.6, "asymmetry": 0.63, "Vzz_axis": "along a"}}}, "structure": {"cell": {"a": 3.498, "b": 11.694, "c": 9.281}, "sites": [["Hf", "4c", 0, 0.0363, 0.25], ["Hf", "8f", 0, 0.3711, 0.039], ["Sn", "4c", 0, 0.7502, 0.25], ["B", "4a", 0, 0, 0]], "relaxed_in": "r²SCAN", "starting_structure": "a calculated one from the Open Quantum Materials Database"}, "ground_state": {"method": "r²SCAN", "program": "dft", "energy_above_hull_meV_per_atom": 0, "magnetic_order": "none"}, "notes_on_the_results": {"notes": ["By Löwdin's projections, Sn's valence shell holds 1.31 s and 3.11 p electrons, of which the p orbital along the axis of Vzz holds 0.91 electrons, and the two across it 1.10 each on average. These counts move charge from anions to cations, so they compare only between sites with like neighbours, and to about 0.03 electron. In our tests an imbalance of under 0.2 electron followed the gradient poorly. In a few test crystals an s electron was worth about +3.6 mm/s of shift, and a p electron −0.4."]}, "run_times": {"this_property": ["r²SCAN single point with electric field gradients, 2 runs (10 atoms): 18 s (960 k-points) and 37 s (2,304 k-points) on 16 vCPUs (AMD EPYC).", "r²SCAN single point (10 atoms, 450 k-points): 42 s on 4 vCPUs (AMD EPYC).", "Together these used 17 vCPU-minutes."]}}